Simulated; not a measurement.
{"formula": "ZrTiCuGa", "space_group": "F-43m", "property": "Bader charges", "method": {"name": "r²SCAN, with Bader's analysis of the density", "program": "our DFT code", "known_error": "In our tests on over 100 crystals, our DFT code's and VASP's mean charges of an element differed by 0.01 e in the median, and by about 0.3 e at most, in perchlorates, where our DFT code's match a calculation with all the electrons."}, "notes": ["A Bader charge is not an oxidation state: in a salt it's usually smaller, and in an alloy it also counts how the atoms share the space.", "Our own script averages the atoms' charges, and gives any maximum of the density on a bond between two like atoms of a non-metal or metalloid to those atoms.", "Electrons between the atoms, as in an electride, count as an atom's unless the density has a maximum there."], "caution": "The crystal's structure or ground state is in some doubt; see the notes after the results.", "values": {"mean_charges_e": {"Zr": 1.24, "Ti": 1.09, "Cu": -1.0, "Ga": -1.33}, "mean_basin_volumes_Å3": {"Zr": 15.4, "Ti": 12.4, "Cu": 17.6, "Ga": 21.0}}, "structure": {"cell": {"a": 6.429}, "sites": [["Zr", "4a", 0, 0, 0], ["Ti", "4b", 0.5, 0.5, 0.5], ["Cu", "4c", 0.25, 0.25, 0.25], ["Ga", "4d", 0.75, 0.75, 0.75]], "relaxed_in": "r²SCAN", "starting_structure": "a calculated one from the Alexandria database"}, "ground_state": {"method": "r²SCAN", "program": "our DFT code", "energy_above_hull_meV_per_atom": 104, "magnetic_order": "antiferromagnetic"}, "notes_on_the_results": {"notes": ["The remaining notes are on the crystal's structure and ground state.", "Only some starts reach its moments, and DFT often gives such a metal moments that the real one lacks, so this one's may not be real.", "In its magnetic order, a distortion strains the crystal by up to 1.0%, which is averaged out in the structure that is given."]}, "run_times": {"this_property": ["Our DFT code, r²SCAN single point with Bader charges (16 atoms, 864 k-points, spin-polarised): 3.4 min on 16 vCPUs (Intel Xeon)."]}}